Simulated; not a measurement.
{"formula": "Ti3GaC2", "space_group": "P6_3/mmc", "property": "phonon spectrum", "method": {"name": "harmonic phonons by finite displacements in r²SCAN", "program": "The DFT code for the forces and phonopy 4.13 for the interpolation, with our own scripts for the force constants and sums", "known_error": "In our tests on crystals that r²SCAN makes metals without moments, the entropy at 298 K was typically 2% from the measured one and at worst 13% too low (13 crystals), the highest optical frequency at Γ, without any longitudinal shift, typically 4% and at worst 14% (14), and the zone's boundary wasn't tested."}, "notes": ["The force constants are from frozen waves at 8 distinct wavevectors, on a superlattice that is at least 12 Å across.", "The electrons are smeared by 0.15 eV, which weakens any anomaly that comes from the Fermi surface.", "The sums over the modes are given whether or not the crystal survives to each temperature, and leave out anharmonicity, thermal expansion and the electrons' part.", "The k-points can move a metal's low modes far: in our tests a denser mesh raised one by half in one metal, and made a large imaginary one real in another.", "An instability that the Fermi surface causes between the calculated wavevectors could be missed, as could a weak one to a uniform strain.", "The Debye temperature is that of a Debye spectrum with the same mean frequency, and can lie far from the usual one, which rests on the sound waves.", "The dispersion's lines are in the reciprocal axes of the conventional cell, and run from Γ up to the wave that doubles the primitive cell. A point with * is interpolated, which is least sure for the lowest branches, and can make a real mode imaginary."], "values": {"has_imaginary_modes": false, "highest_frequency_cm-1": 706, "optical_frequencies_at_gamma_cm-1": [78, 78, 87, 87, 117, 117, 121, 151, 181, 181, 183, 183, 217, 273, 276, 276, 277, 277, 304, 399, 407, 550, 560, 624, 624, 624, 624, 625, 625, 626, 626, 667, 671], "frequencies_at_zone_boundary_cm-1": {"A": [44, 44, 44, 44, 70, 70, 108, 108, 108, 108, 182, 182, 182, 182, 190, 190, 277, 277, 277, 277, 291, 291, 404, 404, 555, 555, 624, 624, 624, 624, 625, 625, 625, 625, 669, 669], "L": [72, 72, 97, 97, 183, 183, 256, 256, 264, 264, 270, 270, 279, 279, 292, 292, 301, 301, 334, 334, 353, 353, 399, 399, 574, 574, 582, 582, 612, 612, 624, 624, 661, 661, 705, 705], "M": [72, 72, 97, 98, 183, 183, 256, 258, 263, 265, 266, 272, 279, 285, 291, 292, 292, 305, 333, 336, 352, 354, 397, 401, 572, 575, 582, 583, 612, 613, 623, 624, 660, 662, 705, 706]}, "dispersion_cm-1": {"(ζ, 0, 0)": {"ζ = 0": [0, 0, 0, 78, 78, 87, 87, 117, 117, 121, 151, 181, 181, 183, 183, 217, 273, 276, 276, 277, 277, 304, 399, 407, 550, 560, 624, 624, 624, 624, 625, 625, 626, 626, 667, 671], "ζ = 1/4": [90, 91, 98, 109, 149, 163, 182, 185, 190, 207, 223, 225, 231, 248, 275, 279, 285, 289, 290, 294, 334, 342, 384, 388, 566, 566, 614, 615, 618, 619, 626, 627, 636, 637, 662, 663], "ζ = 1/2": [72, 72, 97, 98, 183, 183, 256, 258, 263, 265, 266, 272, 279, 285, 291, 292, 292, 305, 333, 336, 352, 354, 397, 401, 572, 575, 582, 583, 612, 613, 623, 624, 660, 662, 705, 706]}, "(ζ, ζ, 0)": {"ζ = 0": [0, 0, 0, 78, 78, 87, 87, 117, 117, 121, 151, 181, 181, 183, 183, 217, 273, 276, 276, 277, 277, 304, 399, 407, 550, 560, 624, 624, 624, 624, 625, 625, 626, 626, 667, 671], "ζ = 1/3*": [94, 94, 105, 105, 183, 185, 270, 279, 281, 281, 281, 281, 301, 301, 305, 305, 308, 318, 352, 355, 357, 357, 358, 358, 576, 576, 577, 577, 641, 642, 656, 656, 657, 657, 675, 677], "ζ = 1/2": [72, 72, 97, 98, 183, 183, 256, 258, 263, 265, 266, 272, 279, 285, 291, 292, 292, 305, 333, 336, 352, 354, 397, 401, 572, 575, 582, 583, 612, 613, 623, 624, 660, 662, 705, 706]}, "(0, 0, ζ)": {"ζ = 0": [0, 0, 0, 78, 78, 87, 87, 117, 117, 121, 151, 181, 181, 183, 183, 217, 273, 276, 276, 277, 277, 304, 399, 407, 550, 560, 624, 624, 624, 624, 625, 625, 626, 626, 667, 671], "ζ = 1/4*": [22, 22, 35, 64, 64, 98, 98, 101, 114, 114, 167, 181, 181, 183, 183, 209, 276, 276, 277, 277, 280, 301, 401, 406, 551, 559, 624, 624, 624, 624, 625, 625, 626, 626, 668, 671], "ζ = 1/2": [44, 44, 44, 44, 70, 70, 108, 108, 108, 108, 182, 182, 182, 182, 190, 190, 277, 277, 277, 277, 291, 291, 404, 404, 555, 555, 624, 624, 624, 624, 625, 625, 625, 625, 669, 669]}}, "density_of_states": {"bin_width_cm-1": 40, "percent_of_modes": [0, 1, 11, 2, 7, 5, 14, 14, 8, 5, 0, 0, 0, 0, 8, 14, 8, 3]}, "mean_frequency_cm-1": 371, "mean_frequency_by_element_cm-1": {"Ti": 298, "Ga": 129, "C": 602}, "debye_temperature_of_the_mean_frequency_K": 712, "widest_gap_cm-1": 143, "branch_groups": [{"branches": 24, "range_cm-1": [0, 407], "kinetic_energy_percent": {"Ti": 72, "Ga": 25}}, {"branches": 12, "range_cm-1": [550, 706], "kinetic_energy_percent": {"C": 94}}], "zero_point_energy_meV_per_atom": 69.0, "vibrational_free_energy_meV_per_atom": {"50 K": 69, "100 K": 68, "200 K": 60, "298 K": 44, "600 K": -38, "1000 K": -202}, "vibrational_entropy_J_per_K_mol_atoms": {"50 K": 1.0, "100 K": 4.0, "200 K": 11.5, "298 K": 18.2, "600 K": 33.1, "1000 K": 45.2}, "isochoric_heat_capacity_J_per_K_mol_atoms": {"50 K": 2.3, "100 K": 7.1, "200 K": 14.7, "298 K": 18.8, "600 K": 23.0, "1000 K": 24.2}, "isochoric_specific_heat_at_298_K_J_per_g_K": 0.474, "mean_on_site_force_constant_N_per_m": {"Ti": 273, "Ga": 80, "C": 264}, "rms_displacement_along_one_axis_at_298_K_Å": {"Ti": 0.053, "Ga": 0.095, "C": 0.06}, "rms_displacement_along_one_axis_at_0_K_Å": {"Ti": 0.036, "Ga": 0.046, "C": 0.05}, "rms_displacement_by_axis_at_298_K_Å": {"Ti": {"c": 0.053, "perpendicular to c": 0.053}, "Ga": {"c": 0.061, "perpendicular to c": 0.108}, "C": {"c": 0.063, "perpendicular to c": 0.058}}}, "structure": {"cell": {"a": 3.078, "c": 18.247}, "sites": [["Ti", "2a", 0, 0, 0], ["Ti", "4f", "1/3", "2/3", 0.1296], ["Ga", "2b", 0, 0, 0.25], ["C", "4f", "1/3", "2/3", 0.5709]], "relaxed_in": "r²SCAN", "starting_structure": "a calculated one from the Materials Cloud three-dimensional crystals database, as copied in the data set Massive Atomic Diversity"}, "ground_state": {"method": "r²SCAN", "program": "dft", "energy_above_hull_meV_per_atom": 0, "magnetic_order": "none"}, "notes_on_the_results": {"notes": ["The zone's boundary is listed only where a wave doubles the cell. The softest mode there has 60% of its kinetic energy on Ti and 30% on Ga, and moves the atoms mostly perpendicular to c."]}, "run_times": {"this_property": ["r²SCAN single point (12 atoms, 768 k-points): 10 s on 4 vCPUs (AMD EPYC).", "r²SCAN single point, 47 runs: from 22 s (12 atoms, 768 k-points) to 14 min (48 atoms, 192 k-points) on 16 vCPUs, summing to 2.6 h.", "phonopy, phonon spectrum and thermal properties from given force constants (12 atoms): 1 s on 4 vCPUs (AMD EPYC).", "phonopy, phonon density of states from given force constants (12 atoms): 1 s on 4 vCPUs (AMD EPYC).", "phonopy, phonon dispersion from given force constants (12 atoms): 1 s on 4 vCPUs (AMD EPYC).", "Together these used 41 vCPU-hours."]}}